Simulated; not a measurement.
{"formula": "Sc2WO6", "space_group": "P321", "property": "Pockels effect", "method": {"name": "r²SCAN perturbation theory for χ⁽²⁾, the Raman tensors, the Born charges and the vibrations at Γ, in a clamped cell at 0 K and at low optical frequency", "program": "The DFT code, with our own scripts for combining those by Veithen, Gonze and Ghosez's formula", "known_error": "In our tests on ten bulk crystals with gaps over 1.5 eV in r²SCAN, a main entry was typically 16% from the measured one and 0.6 to 1.3 times it, but three or four times off against films of AlN and GaN, and other entries were rougher."}, "notes": ["r is in Voigt's notation, with x along a and z along c. Symmetry gives the entries that aren't listed, and all change sign in the inverted crystal.", "Each largest value is over all polarisations of the light and directions of the field. The field's sense, which isn't given, is the one that makes r positive, and its parts' signs follow that.", "A field E changes the refractive index n by −n³rE/2.", "A direction in square brackets is a lattice vector's.", "The values leave out spin–orbit coupling.", "The remaining notes are on the crystal's structure and ground state.", "In a wide-gap oxide of Ti, V, Nb, Ta, Mo or W, the gap in r²SCAN is typically 0 to 15% below the measured edge of absorption, by our tests."], "values": {"largest_r_pm_per_V": 0.96, "largest_n3r_pm_per_V": 10.6, "largest_n3r_over_the_permittivity_along_the_field_pm_per_V": 0.34, "of_the_largest_r": {"light_polarised": "at θ = 62° from z and φ = −30° from x", "field": "along [110]", "electrons_part_pm_per_V": 0.15, "ions_part_pm_per_V": 0.82, "clamped_permittivity_along_the_field": 31.1, "vibrations_that_give_most": [{"frequency_cm-1": 277, "part_pm_per_V": 0.66, "kinetic_energy": "71% on O, 19% on Sc and 10% on W"}, {"frequency_cm-1": 243, "part_pm_per_V": -0.48, "kinetic_energy": "51% on Sc and 47% on O"}]}, "r_pm_per_V": {"r11": 0.69, "r41": -0.51}, "electrons_parts_pm_per_V": {"r11": 0.19, "r41": 0.0}, "ions_parts_pm_per_V": {"r11": 0.5, "r41": -0.51}, "refractive_indices_for_light_polarised": {"across c": 2.24, "along c": 2.154}}, "structure": {"cell": {"a": 8.737, "c": 4.773}, "sites": [["Sc", "3e", 0.3665, 0, 0], ["Sc", "3f", 0.7027, 0, 0.5], ["W", "1a", 0, 0, 0], ["W", "2d", "1/3", "2/3", 0.4995], ["O", "6g", 0.0891, 0.2094, 0.2226], ["O", "6g", 0.1245, 0.5805, 0.2746], ["O", "6g", 0.2229, 0.4568, 0.7248]], "relaxed_in": "r²SCAN", "starting_structure": "a guess, made by putting other elements into another crystal's structure, and relaxing or resizing it with learned potentials"}, "ground_state": {"method": "r²SCAN", "program": "dft", "energy_above_hull_meV_per_atom": 0, "magnetic_order": "none"}, "notes_on_the_results": {"notes": ["The electrons' response keeps r²SCAN's own gap, which is about 3.5 eV on its k-mesh, though a mesh can miss the band edges. The cell is clamped, as above its acoustic resonances, so the part that a piezoelectric strain adds is left out.", "The product n³r is largest for about the same light and field as r.", "The ratio of n³r to the clamped permittivity along the field is largest for about the same light and field as r."]}, "run_times": {"this_property": ["r²SCAN DFPT Raman tensors and χ⁽²⁾ with their ground state (27 atoms, 16 k-points, further k-points of its own for the field's response): 69 s on 16 vCPUs (AMD EPYC).", "r²SCAN DFPT Γ-point phonons, permittivity and Born charges with their ground state (27 atoms, 36 k-points, further k-points of its own for the field's response): 2.0 min on 16 vCPUs (AMD EPYC).", "Together these used 50 vCPU-minutes."]}}